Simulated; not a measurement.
{"formula": "Al2O3", "space_group": "P2_1/m", "property": "electric field gradients and quadrupole couplings", "method": {"name": "r²SCAN", "program": "dft", "known_error": "In our tests on 74 crystals, 83 quadrupole couplings of various elements lay typically 10% from the measured ones, and within 25% four times in five, though small ones can be far off."}, "notes": ["The gradients are for atoms at rest. Vzz is the tensor's principal value of largest size. A coupling is the size of eQVzz/h, for the isotope's tabulated quadrupole moment Q (Stone, IAEA, INDC(NDS)-0833, 2021). A site's number counts its element's sites in the structure's order.", "The remaining notes are on the crystal's structure and ground state.", "The gap in r²SCAN is typically 20 to 30% too narrow, by our tests."], "caution": "Some of these results are doubtful; see the notes after them.", "values": {"sites": {"Al1": {"Vzz_1e21_V_per_m2": 2.1, "asymmetry": 0.59, "Vzz_axis": "at 82° to its shortest bond (to O)", "isotope": "27Al", "quadrupole_coupling_size_MHz": 7.45, "highest_NQR_line_MHz": 2.11}, "Al2": {"Vzz_1e21_V_per_m2": -1.48, "asymmetry": 0.88, "Vzz_axis": "towards a neighbouring O", "isotope": "27Al", "quadrupole_coupling_size_MHz": 5.23, "highest_NQR_line_MHz": 1.41}, "Al3": {"Vzz_1e21_V_per_m2": 3.54, "asymmetry": 0.64, "Vzz_axis": "at 77° to its shortest bond (to O)", "isotope": "27Al", "quadrupole_coupling_size_MHz": 12.6, "highest_NQR_line_MHz": 3.53}, "Al4": {"Vzz_1e21_V_per_m2": 0.72, "asymmetry": 0.16, "Vzz_axis": "at 72° to its shortest bond (to O)", "isotope": "27Al", "quadrupole_coupling_size_MHz": 2.55, "highest_NQR_line_MHz": 0.76}, "Al5": {"Vzz_1e21_V_per_m2": 1.69, "asymmetry": 0.46, "Vzz_axis": "towards a neighbouring O", "isotope": "27Al", "quadrupole_coupling_size_MHz": 5.99, "highest_NQR_line_MHz": 1.73}, "Al6": {"Vzz_1e21_V_per_m2": -1.78, "asymmetry": 0.1, "Vzz_axis": "at 21° to its shortest bond (to O)", "isotope": "27Al", "quadrupole_coupling_size_MHz": 6.29, "highest_NQR_line_MHz": 1.88}, "O1": {"Vzz_1e21_V_per_m2": -5.01, "asymmetry": 0.13, "isotope": "17O", "quadrupole_coupling_size_MHz": 3.1, "highest_NQR_line_MHz": 0.928}, "O2": {"Vzz_1e21_V_per_m2": 2.41, "asymmetry": 0.76, "isotope": "17O", "quadrupole_coupling_size_MHz": 1.49, "highest_NQR_line_MHz": 0.411}, "O3": {"Vzz_1e21_V_per_m2": -4.6, "asymmetry": 0.93, "isotope": "17O", "quadrupole_coupling_size_MHz": 2.85, "highest_NQR_line_MHz": 0.763}, "O4": {"Vzz_1e21_V_per_m2": -3.48, "asymmetry": 0.32, "isotope": "17O", "quadrupole_coupling_size_MHz": 2.16, "highest_NQR_line_MHz": 0.635}, "O5": {"Vzz_1e21_V_per_m2": 1.81, "asymmetry": 0.4, "isotope": "17O", "quadrupole_coupling_size_MHz": 1.12, "highest_NQR_line_MHz": 0.326}, "O6": {"Vzz_1e21_V_per_m2": 1.56, "asymmetry": 0.03, "isotope": "17O", "quadrupole_coupling_size_MHz": 0.964, "highest_NQR_line_MHz": 0.289}, "O7": {"Vzz_1e21_V_per_m2": -5.42, "asymmetry": 0.13, "isotope": "17O", "quadrupole_coupling_size_MHz": 3.35, "highest_NQR_line_MHz": 1.0}, "O8": {"Vzz_1e21_V_per_m2": -5.08, "asymmetry": 0.42, "isotope": "17O", "quadrupole_coupling_size_MHz": 3.15, "highest_NQR_line_MHz": 0.915}, "O9": {"Vzz_1e21_V_per_m2": -5.66, "asymmetry": 0.39, "isotope": "17O", "quadrupole_coupling_size_MHz": 3.51, "highest_NQR_line_MHz": 1.02}}}, "structure": {"cell": {"a": 7.397, "b": 2.862, "c": 14.862, "beta": 102.5}, "sites": [["Al", "2e", 0.0049, 0.25, 0.3342], ["Al", "2e", 0.3659, 0.25, 0.6448], ["Al", "2e", 0.4303, 0.25, 0.1788], ["Al", "2e", 0.6349, 0.25, 0.5638], ["Al", "2e", 0.6722, 0.25, 0.9961], ["Al", "2e", 0.9904, 0.25, 0.8561], ["O", "2e", 0.1767, 0.25, 0.9511], ["O", "2e", 0.3639, 0.25, 0.517], ["O", "2e", 0.4312, 0.25, 0.3564], ["O", "2e", 0.4467, 0.25, 0.7696], ["O", "2e", 0.4825, 0.25, 0.0654], ["O", "2e", 0.7608, 0.25, 0.8748], ["O", "2e", 0.7894, 0.25, 0.3583], ["O", "2e", 0.877, 0.25, 0.6228], ["O", "2e", 0.9944, 0.25, 0.2116]], "relaxed_in": "r²SCAN", "starting_structure": "a calculated one from the Alexandria database"}, "ground_state": {"method": "r²SCAN", "program": "dft", "energy_above_hull_meV_per_atom": 93, "magnetic_order": "none"}, "notes_on_the_results": {"notes": ["By Löwdin's projections, Al1's p orbital along the axis of Vzz holds 0.37 electrons, and the two across it 0.38 each on average; Al3's p orbital along the axis of Vzz holds 0.36 electrons, and the two across it 0.40 each on average; Al6's p orbital along the axis of Vzz holds 0.40 electrons, and the two across it 0.37 each on average. These counts move charge from anions to cations, so they compare only between sites with like neighbours, and to about 0.03 electron. In our tests an imbalance of under 0.2 electron followed the gradient poorly.", "Where the asymmetry is near 1, Vzz's sign and axis say little.", "The remaining notes are on the crystal's structure and ground state.", "The crystal lies 93 meV per atom above another structure of this formula, a measured one (COD 2300448) in space group R-3c."]}, "run_times": {"this_property": ["r²SCAN single point with electric field gradients (30 atoms, 140 k-points): 13 s on 16 vCPUs (Intel Xeon).", "r²SCAN single point (30 atoms, 140 k-points): 14 s on 16 vCPUs (Intel Xeon).", "Together these used 7.2 vCPU-minutes."]}}